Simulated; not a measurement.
{"formula": "FeCr2O8(NO2)", "space_group": "C2/m", "property": "orbital make-up of the electronic states", "method": {"name": "r²SCAN+U+rVV10 (U = 2.5 eV on Fe and 1 eV on Cr), with Löwdin's projections of the states", "program": "our DFT code", "known_error": "In our tests on eleven compounds of Cr to Ni, VASP's U, which acts on other orbitals than our DFT code's, gave the d states 1 to 9 points more of the valence edge, in one made the lowest empty state another band's, and moved the d states' centre up by up to 0.4 eV and the anion's p down by up to 0.6 in the five where those were compared, while another choice of orbitals often changes a share by 10 to 60% of itself."}, "notes": ["Our DFT code projects the states on free atoms' orbitals, made orthogonal by Löwdin's method, and our own script averages over energy, so counts and shares are approximate.", "A shell's centre is the mean energy of the middle 80% of its filled states, over all its element's atoms, and its marks are the means around their 10% and 90% points. Its count includes its share of the bonds, so a formally empty shell has one too.", "Energies are from the valence-band top, and states are counted down to −12 eV. A shell may have gaps between its marks, so its centre is a mean and needn't be a level. Weight in a distant band can pull a mark far out, and the centre too.", "The U lowers the filled states of the shell that it acts on and raises the empty ones, so these figures depend on its size.", "The shares of the highest filled and the lowest empty state are means over any states that are degenerate with them. Those within 0.3 eV can differ, since a flatter band nearby can outweigh that state.", "The rest of the states lies in shells that aren't named, such as most elements' outer s, or in no orbital, as between the atoms. Most metals' empty p shells aren't projected on, so their neighbours' counts and shares take in part of that weight.", "The remaining notes are on the crystal's structure and ground state.", "In our tests on oxides, the gap in r²SCAN with a U missed measured ones by 0.5 eV on average, and was about as often too wide as too narrow.", "r²SCAN+U+rVV10 can choose the wrong magnetic order, or give one to a crystal that really has none."], "caution": "Some of these results are doubtful; see the notes after them.", "values": {"filled_shells": {"Fe 3d": {"electrons_per_atom": 5.6, "centre_eV": -5.65, "lower_mark_eV": -6.7, "upper_mark_eV": -1.7}, "Cr 3d": {"electrons_per_atom": 3.9, "centre_eV": -3.76, "lower_mark_eV": -4.9, "upper_mark_eV": -2.5}, "N 2p": {"electrons_per_atom": 2.2, "centre_eV": -11.42, "lower_mark_eV": -11.5, "upper_mark_eV": -11.2}, "O 2p": {"electrons_per_atom": 4.5, "centre_eV": -2.88, "lower_mark_eV": -7.3, "upper_mark_eV": -0.6}}, "shares_within_0.3_eV_of_the_valence_band_top_percent": {"O 2p": 86, "Fe 3d": 10, "Cr 3d": 2, "the rest": 2}, "shares_within_0.3_eV_of_the_conduction_band_bottom_percent": {"O 2p": 47, "N 2p": 35, "Fe 3d": 8, "Cr 3d": 7, "the rest": 2}, "shares_of_the_highest_filled_state_percent": {"O 2p": 91, "Fe 3d": 6, "Cr 3d": 2, "the rest": 1}, "shares_of_the_lowest_empty_state_percent": {"O 2p": 52, "N 2p": 37, "Cr 3d": 7, "Fe 3d": 2, "the rest": 2}}, "structure": {"cell": {"a": 8.475, "b": 5.535, "c": 7.637, "beta": 104.39}, "sites": [["Fe", "2a", 0, 0, 0], ["Cr", "4i", 0.4046, 0, 0.2003], ["N", "2c", 0, 0, 0.5], ["O", "4i", 0.1343, 0, 0.5611], ["O", "4i", 0.2415, 0, 0.0313], ["O", "4i", 0.3497, 0, 0.3843], ["O", "8j", -0.0145, 0.2513, 0.8085]], "relaxed_in": "r²SCAN+U+rVV10 (U = 2.5 eV on Fe and 1 eV on Cr)", "starting_structure": "a calculated one from the Alexandria database"}, "ground_state": {"method": "r²SCAN+U+rVV10", "program": "our DFT code", "energy_above_hull_meV_per_atom": 65, "magnetic_order": "antiferromagnetic"}, "notes_on_the_results": {"notes": ["What a shell has below the lowest energy that is counted, as in the 2s bands of N, O and F, is left out, so its count can be short. That limit may run through a band here, so the marks and centres of N 2p may depend on it."]}, "run_times": {"this_property": ["Our DFT code, r²SCAN+U+rVV10 single point with density of states (28 atoms, 75 k-points, 847-point k-mesh for the density of states, spin-polarised): 2.1 min on 16 vCPUs (AMD EPYC)."]}}